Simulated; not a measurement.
{"property": "adsorption energy", "adsorbate": "O2", "adsorbate_name": "oxygen", "adsorbate_formula": "O2", "surface": "Ir(111), with a quarter layer of O in fcc hollows (2×2)", "series": ["Adsorption of light diatomic gases on Ir(111), with a quarter layer of O in fcc hollows (2×2), changing the molecule", "Adsorption of oxidants on Ir(111), with a quarter layer of O in fcc hollows (2×2), changing the oxidant", "Adsorption of O2 on metals with adsorbed O, changing the metal, with its usual cover of O"], "definition": "The energy of the slab with one adsorbate, less those of the relaxed clean slab and the free adsorbate, so that a negative one means binding. It has no zero-point, thermal or spin–orbit term.", "method": "Plane-wave PAW DFT, with a dipole correction and Gaussian smearing of 0.2 eV, extrapolated to none. r²SCAN+rVV10 relaxed the slabs at a cutoff of 570 eV with a shifted 2×2 mesh, and their energies are single points with a shifted 3×3 mesh. rev-vdW-DF2, vdW-DF2 and RPBE each relaxed the lowest structure and its references again, with no search of its own (so a looser form may be lower in it) and with the slab scaled to its own lattice, at 510 eV (570 for vdW-DF2). The free adsorbate is in a box, at Γ with 0.01 eV of smearing. The DFT code's cutoffs are the middle of a smooth edge, and its single points have its search for lower electronic states. The slab's runs have no spin, and that with the adsorbate was tested for a magnetic state.", "slab": "The slab was cut from the bulk crystal, with 4 atomic layers. The lowest 2 are held at the bulk's places. Its cell has 64 Ir and 4 O, and one adsorbate on one side, which is 0.98 per nm².", "search": "The learned potential PET-MAD with D3 and another learned potential proposed poses from 208 starts and 24 further moves. DFT took a few steps in 10 trials, and went on to relax 3. The search was for the whole molecule, and didn't look for its reactions, whose products may lie much lower. Starts were put in contact, so a barrier may lie between the gas and a structure here.", "known_errors": "This sort of face wasn't checked against measurements. On others r²SCAN+rVV10 mostly bound small adsorbates too strongly, with mean errors of 23% for atoms, radicals and CO on bare metals, 31% for other molecules there and 41% on bare conducting compounds. Against the RPA on its own structures, on Cu, Ru, Mo and TiN, r²SCAN+rVV10 bound molecules more strongly by 0.42 eV on average (44%, in 38 cases), and atoms and radicals by 0.45 eV (12%, in 17). rev-vdW-DF2 did so by 21% and 13%. In 70 random cases, two searches that were at least as thorough as this one differed by over 0.05 eV in five (by up to 1.2 eV, or about 50%), and in a sixth only one of them found a minimum with the molecule whole. So a lower structure is missed in a few per cent or more. In 25 cases, 1.3 to 2 times the area moved the energy by 0.02 eV on average (1%), and 0.19 at most. On ten metallic faces two more held layers moved CO's and O's energies by 0.06 eV on average (2%), and by 0.13 at most. ", "adsorption_energy_eV": {"r²SCAN+rVV10": -1.24, "rev-vdW-DF2": -1.26, "vdW-DF2": -1.01, "RPBE": -0.47}, "agreement": "The 4 functionals agree on the sign. They span 0.79 eV, or 64% of r²SCAN+rVV10's value.", "log10_of_the_desorption_rate_per_s": {"about": "Only an estimate, which takes the binding energy for the barrier. Its prefactor of 1e15 per second is assumed, and could be off by two or three powers of ten. Each 0.1 eV of error in the energy is about another, and r²SCAN+rVV10 mostly binds too strongly, so the true rate is probably higher, and may lie outside the range. A reaction may come first.", "150 °C": {"r²SCAN+rVV10": 0, "range_over_the_functionals": [0, 9]}, "300 °C": {"r²SCAN+rVV10": 4, "range_over_the_functionals": [4, 11]}}, "in_r²SCAN+rVV10": {"geometry": {"about": "A bond here is a distance within 0.4 Å of the sum of two covalent radii, or 0.3 Å with H.", "binding": "1 of its O is bonded to 1 Ir of the surface; 1 of its O is bonded to 2 Ir of the surface.", "bonds_to_the_surface": {"adsorbate O to surface Ir": {"ang": [1.99], "bond_index_ICOBI": [0.52]}, "adsorbate O to surface Ir (which had 1 O among its neighbours)": {"ang": [2.14, 2.14], "bond_index_ICOBI": [0.34, 0.34]}}, "height_of_its_lowest_O_over_the_outermost_O_ang": 0.52, "its_most_changed_bonds_free_and_adsorbed_ang": {"O–O": [[1.205, 1.423]]}, "largest_move_in_the_slab_but_for_H_ang": {"Ir": 0.1}, "shortest_distance_to_its_periodic_images_ang": 9.64}, "parts_of_the_energy_eV": {"straining_the_slab": 0.17, "straining_the_adsorbate": 1.15, "joining_the_two_in_those_shapes": -2.56}, "rVV10's_term_within_the_whole_eV": -0.24, "bader_charges_e": {"net_on_the_adsorbate's_atoms": -0.76, "at_its_closest_bonds_before_and_after": {"surface Ir": [-0.06, 0.23], "adsorbate O": [0.0, -0.37], "surface Ir (which had 1 O among its neighbours)": [0.23, 0.43]}}, "dipole_of_the_free_adsorbate_debye": 0.0, "work_function_clean_and_covered_eV": [5.76, 5.97], "d_band_centre_of_the_clean_site_from_the_fermi_level_eV": {"Ir": -2.27}, "moments_muB": {"free_adsorbate": 2.0, "clean_slab": 0.0, "slab_with_the_adsorbate": 0.0, "of_which_on_the_adsorbate_by_hirshfeld": 0.0}, "vibrations": {"about": "Harmonic and unscaled. The slab is fixed. Modes against the surface are rough, and those under 100 cm⁻¹ aren't listed.", "free_per_cm": [1627], "adsorbed_per_cm": [732, 536, 420, 370, 251, 199], "change_of_zero_point_energy_on_adsorption_eV": 0.05}, "other_relaxed_structures": [{"binding": "2 of its O are each bonded to 1 Ir of the surface. Within the slab 2 Ir–O bonds opened and 2 Ir–O bonds formed.", "closest_bonds": ["adsorbate O to surface Ir, 1.97 Å", "adsorbate O to surface Ir (which had 1 O among its neighbours), 1.98 Å"], "energy_from_the_same_zero_eV": -1.19}], "structure": {"about": "In Å, from the slab's nearest atom, with z along the outward normal.", "cell_ang": [[10.844, 0.0, 0.0], [-5.422, 9.391, 0.0], [0.0, 0.0, 25.0]], "adsorbate": ["O -0.55 -0.30 1.89", "O -1.77 -1.01 1.73"], "nearest_atoms_of_the_slab": ["Ir 0.00 0.00 0.00", "Ir -1.46 -2.33 0.08", "Ir -2.76 -0.09 0.08", "O -2.71 1.62 1.19", "O 0.05 -3.15 1.18", "Ir -4.07 -2.35 0.00", "Ir -1.28 2.43 0.01", "Ir 1.45 -2.31 0.01", "Ir 1.29 2.39 0.02", "Ir 2.72 -0.06 0.02", "O 2.72 1.58 1.21"]}}, "as_the_other_functionals_relaxed_it": {"rev-vdW-DF2": {"lattice_longer_by_percent": 0.6, "bond_from_its_O_to_Ir_ang": 1.99}, "vdW-DF2": {"lattice_longer_by_percent": 4.0, "bond_from_its_O_to_Ir_ang": 2.03}, "RPBE": {"lattice_longer_by_percent": 1.4, "bond_from_its_O_to_Ir_ang": 2.01}}, "orbital_levels_from_the_vacuum_eV": {"about": "An empty level within 1.2 eV of the vacuum is left out.", "r²SCAN+rVV10": {"free_adsorbate": {"highest_filled": -7.38, "lowest_empty": -3.94}}}, "runs_below": "They are those on the slab with its adsorbate, and any that ran out of memory. The references' had like inputs, and are left out with their warnings. The first steps were stopped after six on purpose, which the DFT code can call a failure.", "run_times": ["relaxations with a learned potential, and not DFT (70 atoms): 12 s on one shared H100.", "search for poses with the learned potential PET-MAD-S 1.6.0 and D3 (70 atoms): 525 s on 16 vCPUs (AMD EPYC).", "r²SCAN+rVV10 first steps from several poses in the DFT code, 3 runs (70 atoms): 730 to 1,497 s each on 8 vCPUs (AMD EPYC).", "r²SCAN+rVV10 forces at displaced structures, for vibrations, in the DFT code (70 atoms): 1,167 s on 8 vCPUs (AMD EPYC).", "r²SCAN+rVV10 single point, 2 runs (70 atoms): 1,571 to 1,640 s each on 16 vCPUs (AMD EPYC).", "rev-vdW-DF2 relaxation (70 atoms): 133 s on 8 vCPUs (AMD EPYC).", "rev-vdW-DF2 single point (70 atoms): 209 s on 8 vCPUs (Intel Xeon).", "vdW-DF2 relaxation (70 atoms): 207 s on 8 vCPUs (AMD EPYC).", "vdW-DF2 single point (70 atoms): 129 s on 8 vCPUs (AMD EPYC).", "RPBE relaxation (70 atoms): 113 s on 8 vCPUs (AMD EPYC).", "RPBE single point (70 atoms): 123 s on 8 vCPUs (AMD EPYC)."]}